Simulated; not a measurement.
{"formula": "Cu2Ru3O8", "space_group": "C2/m", "property": "band gap", "method": {"name": "HSE06, without phonons or spin–orbit coupling", "program": "dft", "known_error": "In our tests on 44 magnetic insulators of 3d metals, HSE06 missed the measured gap, mostly an edge of absorption, by 0.7 eV on average, and was usually too wide."}, "notes": ["Whether the gap is direct is judged in the zone of the magnetic cell, which is twice as large as the crystal's primitive cell and folds its bands.", "The remaining notes are on the crystal's structure and ground state.", "r²SCAN binds monovalent Cu in oxides too weakly against divalent Cu and the metal, by about 0.1 eV for each Cu atom in our test against measurement. So it makes Cu₂O unstable against CuO and Cu, though the real one is stable.", "Without a U, r²SCAN can turn an insulating oxide or halide with moments into a metal.", "r²SCAN can give a metal moments that are too large, or that the real one lacks, and can choose the wrong order."], "caution": "Some of these results are doubtful; see the notes after them.", "values": {"band_gap_eV": 1.36, "gap_type": "indirect", "least_direct_gap_eV": 1.48}, "structure": {"cell": {"a": 9.773, "b": 5.572, "c": 5.264, "beta": 101}, "sites": [["Cu", "4i", 0.2814, 0, 0.9325], ["Ru", "2a", 0, 0, 0], ["Ru", "4h", 0, 0.2812, 0.5], ["O", "4i", 0.0968, 0, 0.3697], ["O", "4i", 0.3734, 0, 0.6202], ["O", "8j", 0.1186, 0.2421, 0.857]], "relaxed_in": "r²SCAN", "starting_structure": "a calculated one from the Open Quantum Materials Database"}, "ground_state": {"method": "r²SCAN", "program": "dft", "energy_above_hull_meV_per_atom": 109, "band_gap_eV": 0.0, "magnetic_order": "antiferromagnetic"}, "notes_on_the_results": {"notes": ["HSE06 can hold up moments and open a false gap in a compound of a 4d or 5d metal that is really a metal, as many ruthenates and molybdates are.", "The structure was relaxed as a metal's, since r²SCAN leaves it no gap.", "The remaining notes are on the crystal's structure and ground state.", "In its magnetic order, a distortion strains the crystal by up to 1.4% and shifts atoms by up to 0.04 Å, which is averaged out in the structure that is given.", "The ground state leaves out spin–orbit coupling, which is strong on Ru, and can change or remove the moments, and with them the order and any gap."]}, "run_times": {"this_property": ["HSE06 single point with band energies (26 atoms, 60 k-points, bands at 10 k-points, spin-polarised): 3.1 min on 16 vCPUs (AMD EPYC)."]}}